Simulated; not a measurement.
{"formula": "HgIn4P4S", "space_group": "R3m", "property": "point defect", "of": {"defect": "La on Hg's site"}, "method": {"name": "HSE06 supercell at one k-point, with the atoms held where r²SCAN+rVV10 left them after a search in PBEsol, and corrected for its size", "program": "VASP 6.6.1, with our DFT code for the band gap and the permittivities, and pydefect 0.10.1 for the correction"}, "notes": ["Charges from +1 to −1 were calculated, in a supercell of 70 atoms whose images lie 11.0 Å apart. There, at one mean-value k-point, away from Γ, VASP relaxed twelve defect structures with PBEsol, and then, with r²SCAN+rVV10, the best at each charge that the defect held. A relaxation stops, often at its first step in the second functional, once it is predicted to gain under 4 meV more in the first or 8 meV in the second, and that gain is counted. One that runs out of steps may have up to 50 meV left. The size correction (after Kumagai and Oba) uses a static permittivity of 13.1 to 15.1 by axis.", "Where La has a partly filled d or f shell, its levels are less sure, since its structures and spins come from semilocal functionals, and a hybrid too can misplace such a shell.", "Only the nearest neighbours are listed, so longer bonds may be left out.", "A shallow level's depth isn't the hybrid's own, since the model takes its mass and permittivity from the study in r²SCAN.", "The remaining notes are on the crystal's structure and ground state.", "Without spin–orbit coupling, a narrow gap in r²SCAN+rVV10 of a compound of Sb, Te, Hg or Tl can be too wide as well as too narrow."], "caution": "Some of these results are doubtful; see the notes after them.", "values": {"host_band_gap_eV": 1.17, "stable_charges": [1, 0], "transition_levels": [{"charges": "+1/0", "above_valence_band_eV": 1.17, "below_conduction_band_eV": 0.0, "kind": "shallow donor"}]}, "structure": {"cell": {"a": 4.158, "c": 51.099}, "sites": [["Hg", "3a", 0, 0, 0], ["In", "3a", 0, 0, 0.1974], ["In", "3a", 0, 0, 0.3976], ["In", "3a", 0, 0, 0.5969], ["In", "3a", 0, 0, 0.7975], ["P", "3a", 0, 0, 0.0481], ["P", "3a", 0, 0, 0.2474], ["P", "3a", 0, 0, 0.4477], ["P", "3a", 0, 0, 0.8475], ["S", "3a", 0, 0, 0.6455]], "relaxed_in": "r²SCAN+rVV10", "starting_structure": "a calculated one, made by putting other elements into a structure from the Materials Project or the Crystallography Open Database and relaxing it with the learned potential PET-OMat"}, "ground_state": {"method": "r²SCAN+rVV10", "program": "our DFT code", "energy_above_hull_meV_per_atom": 26, "magnetic_order": "none"}, "notes_on_the_results": {"notes": ["VASP then ran HSE06 on two of the defect's structures and on the perfect cell, with the atoms held. Those are the states that were stable in r²SCAN or might become so, with any other spin that lay lowest in PBEsol but that neither of the two could hold, and the hybrid hasn't tested any other charge. The valence-band top is the perfect cell's highest level, moved by r²SCAN's step from its k-point to the true top, and the gap of 1.2 eV is HSE06's by our DFT code. These values leave out spin–orbit coupling, which narrows the ground state's gap by 0.04 eV.", "As the Fermi level rises through the gap, the defect's charge goes from +1 to 0. (+1/0) is shallow: no deeper state of its electron was found, and a hydrogen-like model with a calculated band mass of 0.098 free-electron masses binds it by under 0.01 eV. No negative state was found to be stable in the gap.", "Counting from the valence-band top, the study from r²SCAN+rVV10's energies, in the same gap, has (+1/0) shallow, under 0.01 eV from the conduction-band bottom by a hydrogen-like model.", "At a charge of +1, it has 3 S at 2.76 Å and 1 P at 2.82 Å, where Hg had 1 P at 2.46 Å and 3 S at 2.63 Å, and lies 0.4 Å off the site.", "In HSE06 some of the charge is in a band at a charge of 0, so that state is left out.", "These further numbers aren't settled. A state at a charge of 0 isn't counted, since some of the charge is in a band. If it is counted, then by HSE06's own states, at +1 and 0, (+1/0) lies 0.97 eV inside the conduction band. The energy of so spread an electron depends on the cell. At its one k-point, the perfect crystal's lowest empty level lies 1.18 eV above the conduction-band bottom, and the electron gains up to 0.07 eV by exchange with itself."], "on_the_method": {"known_error": "Twenty donors' levels were 0.13 eV from measured ones on average, but the eight deeper than 0.1 eV were 0.3 off and the worst 1.2."}}, "run_times": {"this_property": ["Our DFT code, r²SCAN single point, 2 runs (10 atoms): 12 s (49 k-points) and 19 s (196 k-points) on 4 vCPUs (AMD EPYC).", "Our DFT code, r²SCAN single point with band energies, 2 runs (10 atoms, 121 k-points): 11 s (bands at 3 k-points) and 28 s (bands at 72 k-points) on 4 vCPUs (AMD EPYC).", "Our DFT code, HSE06 single point with band energies (10 atoms, 100 k-points, bands at 1 k-point): 29 min on 16 vCPUs (AMD EPYC).", "Our DFT code, r²SCAN single point with band energies (10 atoms, 100 k-points, bands at 4 k-points): 9 s on 4 vCPUs (AMD EPYC).", "Our DFT code, r²SCAN DFPT Γ-point phonons, permittivity and Born charges with their ground state (10 atoms, 121 k-points, 800-point k-mesh for the density and further k-points of its own for the field's response): 1.8 min on 16 vCPUs (AMD EPYC).", "pydefect, finite-size charge corrections, 13 runs: 2 to 4 s each on 4 vCPUs, summing to 41 s.", "Its runs, timed or not, include those on the perfect crystal, and the semilocal search for the defect's structures."]}}